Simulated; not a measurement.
{"formula": "C8H8AgF3N4O3S", "space_group": "P-1", "property": "effective masses", "method": {"name": "r²SCAN+rVV10 without spin–orbit coupling or phonons, as the bare bands' conductivity masses, averaged over each edge's carriers at 300 K", "program": "The DFT code and BoltzTraP2 26.3.1"}, "notes": ["A carrier's mass is the harmonic mean over directions.", "The distance to the next band is the least at one k-point, among the states within 0.1 eV of the edge.", "A density-of-states mass gives the effective density of states at 300 K, and can lie under the conductivity mass where a band isn't parabolic.", "Values are capped at 50 mₑ. A heavier mass is only rough, and the interpolation's noise can make it far too light.", "Coordinates of k are in the reciprocal axes of the conventional cell.", "The remaining notes are on the crystal's structure and ground state.", "r²SCAN+rVV10 puts Cu's and Ag's filled d levels too high, so such a compound's gap is typically 0.6 to 1.1 eV too narrow, and can close."], "caution": "Some of these results are doubtful; see the notes after them.", "structure": {"cell": {"a": 8.232, "b": 8.414, "c": 9.093, "alpha": 95.04, "beta": 94.44, "gamma": 113.76}, "sites": [["Ag", "2i", 0.1924, 0.1024, 0.0358], ["C", "2i", 0.0119, 0.8984, 0.2764], ["C", "2i", 0.0871, 0.7393, 0.6348], ["C", "2i", 0.1181, 0.8503, 0.5139], ["C", "2i", 0.2406, 0.318, 0.7574], ["C", "2i", 0.233, 0.5797, 0.1479], ["C", "2i", 0.2708, 0.997, 0.5058], ["C", "2i", 0.2913, 0.0887, 0.3814], ["C", "2i", 0.4572, 0.248, 0.377], ["O", "2i", 0.2426, 0.8193, 0.9837], ["O", "2i", 0.4719, 0.9009, 0.1982], ["O", "2i", 0.4795, 0.7123, 0.9795], ["N", "2i", 0.0113, 0.1938, 0.6036], ["N", "2i", 0.1353, 0.1791, 0.8213], ["N", "2i", 0.1623, 0.0378, 0.266], ["N", "2i", 0.1728, 0.334, 0.6256], ["H", "2i", 0.0472, 0.2954, 0.3342], ["H", "2i", 0.0969, 0.6165, 0.5971], ["H", "2i", 0.1862, 0.8055, 0.7314], ["H", "2i", 0.3695, 0.4111, 0.8112], ["H", "2i", 0.3767, 0.0418, 0.5978], ["H", "2i", 0.4299, 0.3636, 0.4029], ["H", "2i", 0.4367, 0.7445, 0.5396], ["H", "2i", 0.5013, 0.2508, 0.2668], ["S", "2i", 0.3731, 0.7768, 0.0684], ["F", "2i", 0.1199, 0.6129, 0.2311], ["F", "2i", 0.1375, 0.4476, 0.0422], ["F", "2i", 0.3344, 0.5263, 0.2369]], "relaxed_in": "r²SCAN+rVV10", "starting_structure": "a measured one from the Crystallography Open Database"}, "values": {"electron_mass_mₑ": 19, "electron_masses_by_direction_mₑ": {"at 5° from a": 7.5, "at 11° from the normal to the ac plane": "over 50", "at 2° from the normal to the ab plane": "over 50"}, "electron_density_of_states_mass_mₑ": 12, "effective_density_of_conduction_states_at_300_K_per_cm3": 9.8e+20, "conduction_bottom_at": "zone-boundary point k = (0.5, −0.5, 0.5)", "distance_to_the_next_conduction_band_eV": 0.1, "hole_mass_mₑ": 20, "hole_masses_by_direction_mₑ": {"at 12° from the normal to the bc plane": 11, "at 10° from [01−1]": 28, "at 11° from [011]": 38}, "hole_density_of_states_mass_mₑ": 8.9, "effective_density_of_valence_states_at_300_K_per_cm3": 6.6e+20, "valence_top_at": "zone-boundary point k = (0, 0.5, −0.5)", "distance_to_the_next_valence_band_eV": 0.48}, "ground_state": {"method": "r²SCAN+rVV10", "program": "dft", "energy_above_hull_meV_per_atom": 277, "magnetic_order": "none"}, "notes_on_the_results": {"notes": ["Electrons, whose edge lies at the zone-boundary point k = (0.5, −0.5, 0.5): 7.49 mₑ at 5° from a, 58 at 11° from the normal to the ac plane and 300 at 2° from the normal to the ab plane, with a harmonic mean of 19.5. Their density-of-states mass, with all bands and valleys, is 11.5 mₑ. At the edge's own wavevector, the next band lies 0.21 eV higher. Among the states within 0.1 eV of the edge, that vertical distance falls to about 0.10 eV.", "HSE06 puts the conduction bottom at zone-boundary point k = (0.5, −0.5, 0), so the electrons' masses may differ from these.", "The remaining notes are on the crystal's structure and ground state.", "Its volume ends 5% smaller than in the measured structure from which it began. The calculation leaves out thermal and zero-point expansion."], "on_the_method": {"known_error": "We have no test on bands as narrow as its electrons' and holes', whose masses depend strongly on the functional, and whose real carriers often hop as small polarons."}}, "run_times": {"this_property": ["r²SCAN+rVV10 single point with band energies, 5 runs (56 atoms, 3×3×3 k-mesh): from 12 s (bands at 1 k-point) to 63 s (bands at 320 k-points) on 16 vCPUs (AMD EPYC), summing to 3.3 min.", "BoltzTraP2, band interpolation and Boltzmann transport (56 atoms, 3 bands, 199 irreducible k-points): 5 s on 4 vCPUs (Intel Xeon).", "Together these used 53 vCPU-minutes."]}}